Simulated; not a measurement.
{"formula": "PtV2Se6", "space_group": "C2/m", "property": "magnetic ground state among collinear orders", "method": {"name": "r²SCAN+rVV10", "program": "dft", "known_error": "On metals of V to Ni other than oxides and halides in our tests, it told rightly whether a magnet has a net moment or is an antiferromagnet in 82 of 96, made strong magnets' net moments 14% too large on average, and gave moments to 13 of 22 that have no magnetic order. Its competing phases and elements may have used any of our builds. Put on one zero, their energies agreed within 0.13 meV per atom in nine of ten, but about one magnetic run in fifty ended in another state."}, "notes": ["The moments are spins alone, and a site's is that within a sphere whose radius is about 0.4 of its atom's shortest bond.", "A label such as Se1 counts that element's sites, in the structure's order.", "The values with spin–orbit coupling rest on a further run, with no atom moved and the spins started along c. All the others leave it out.", "Plain r²SCAN's moments in the antiferromagnetic metals that we tested were about right where the measured ones are large, but 1 to 2 μB too high where those are about 2 μB or less. Plain r²SCAN also gives moments, small or large, to many metals that have no magnetic order.", "Without a U, r²SCAN+rVV10 can turn an insulating sulfide or selenide with moments into a metal, as r²SCAN did GaV₄S₈ in our tests, though most such metals had no gap in HSE06 either."], "caution": "Some of these results are doubtful; see the notes after them.", "values": {"magnetic_order": "antiferromagnetic", "kind_of_order_is_decided_in_this_method": true, "net_moment_μB_per_formula_unit": 0.0, "site_moments_μB": {"V": [1.29, -1.29], "Se1": [0.11, -0.11], "Se2": [0.12, -0.12], "Se3": [0.04, -0.04]}, "with_spin_orbit": {"sizes_of_spin_moments_μB": {"V": 1.31}}, "without_it_on_the_same_k_points": {"sizes_of_spin_moments_μB": {"V": 1.3}}, "list_of_orders": [{"order": "the ground state's order (spins opposed in none of the V–V pairs at 3.15 Å, none at 5.85 Å and all at 6.69 Å)", "energy_meV_per_magnetic_atom": -7.0}, {"order": "parallel spins", "energy_meV_per_magnetic_atom": 0}, {"order": "spins opposed in none of the V–V pairs at 3.15 Å, all at 5.85 Å and all at 6.69 Å", "energy_meV_per_magnetic_atom": 5.0}, {"order": "spins opposed in none of the V–V pairs at 3.15 Å, all at 5.85 Å and none at 6.69 Å", "energy_meV_per_magnetic_atom": 7.8}, {"order": "spins opposed in all of the V–V pairs at 3.15 Å, none at 5.85 Å and all at 6.69 Å", "energy_meV_per_magnetic_atom": 128}]}, "structure": {"cell": {"a": 13.01, "b": 3.507, "c": 8.469, "beta": 104.3}, "sites": [["Pt", "2a", 0, 0, 0], ["V", "4i", 0.318, 0, 0.6424], ["Se", "4i", 0.0371, 0, 0.3046], ["Se", "4i", 0.3179, 0, 0.3544], ["Se", "4i", 0.3592, 0, 0.9557]], "relaxed_in": "r²SCAN+rVV10", "starting_structure": "a calculated one from the Alexandria database"}, "ground_state": {"method": "r²SCAN+rVV10", "program": "dft", "energy_above_hull_meV_per_atom": 27}, "notes_on_the_results": {"notes": ["By their coarse meshes of k-points, the list's energies can be several meV off.", "Spins are parallel out to 5.87 Å, and opposed in all of the V–V pairs at 6.70 Å and in none at 6.74 Å. The spins form (001) layers 2.3 to 5.9 Å apart, two up and two down.", "This is the lowest state found from 19 collinear starts. The list's distances and energies, per V, are from rougher runs with fewer k-points, on the structure relaxed from parallel spins. With the two compared states relaxed and with the full k-points, this state lies 4.9 meV per V below parallel spins. The list leaves out further states, from +53 up."]}}